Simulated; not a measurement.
{"formula": "Zn3Mn3O8", "space_group": "C2/m", "property": "refractive index and optical absorption", "method": {"name": "r²SCAN+U by independent particles, moved to HSE06's gap, without excitons, local fields, phonons or spin–orbit coupling", "program": "dft", "known_error": "We have no test on magnets, and in our tests on 54 other crystals with direct gaps over 1.2 eV, it missed the refractive index measured below the gap by 3% on average."}, "notes": ["HSE06 can hold up moments and open a false gap in a compound that is really a metal, as many with one d electron or a mixed valence are.", "The onsets share the error of HSE06's gap. In our tests on 44 magnetic insulators of 3d metals, HSE06 missed the measured gap, mostly an edge of absorption, by 0.7 eV on average, and was usually too wide.", "Coordinates of k are in the reciprocal axes of the conventional cell.", "The remaining notes are on the crystal's structure and ground state.", "In our tests on oxides, the gap in r²SCAN with a U missed measured ones by 0.5 eV on average, and was about as often too wide as too narrow.", "r²SCAN+U can choose the wrong magnetic order, or give one to a crystal that really has none."], "caution": "Some of these results are doubtful; see the notes after them.", "values": {"refractive_index_at_long_wavelengths": 2.29, "electronic_permittivity": 5.26, "refractive_index_at_589_nm": 2.48, "refractive_index_at_589_nm_by_polarisation": {"at 26° from c": 2.44, "along b": 2.48, "at 61° from a": 2.52}, "birefringence_at_long_wavelengths": 0.097, "birefringence_at_589_nm": 0.084, "abbe_number": null, "onset_of_direct_absorption_at_1_per_μm_eV": 1.89, "onset_above_band_gap_eV": 0.43, "onset_of_direct_absorption_at_10_per_μm_eV": 2.47, "direct_absorption_at_589_nm_per_μm": 4.1, "efficiency_of_an_ideal_solar_cell_0.5_μm_thick_by_direct_absorption_percent": 18.0}, "structure": {"cell": {"a": 10.11, "b": 5.973, "c": 6.009, "beta": 125.43}, "sites": [["Zn", "2a", 0, 0, 0], ["Zn", "4i", 0.3747, 0, 0.6008], ["Mn", "2c", 0, 0, 0.5], ["Mn", "4e", 0.25, 0.25, 0], ["O", "4i", 0.2311, 0, 0.718], ["O", "4i", 0.2462, 0, 0.1993], ["O", "8j", 0.0135, 0.2259, 0.7434]], "relaxed_in": "r²SCAN+U (U = 1.7 eV on Mn)", "starting_structure": "a guess, made by putting other elements into another crystal's structure, and relaxing or resizing it with learned potentials"}, "ground_state": {"method": "r²SCAN+U", "program": "dft", "energy_above_hull_meV_per_atom": 15, "magnetic_order": "ferromagnetic"}, "notes_on_the_results": {"notes": ["Every transition is moved up by 1.11 eV, which makes the least direct gap 1.89 eV, as in HSE06. The band gap in HSE06 is 1.46 eV, and without phonons nothing is absorbed between the two.", "The transition across r²SCAN+U's least direct gap, at a point near k = (0.56, 0.43, −0.55), is weak: its Kane energy 2|p|²/m is 0.04 eV, as a mean over polarisations. No transition at that point up to 3.0 eV higher has a mean Kane energy of 1 eV.", "The polarisations' onsets lie close together: their spread, from where one reaches 1 per μm to where all do, is 0.01 eV.", "Up to 9 eV, the mean ε₂, smoothed, has peaks of 2.1 at 2.6 eV, 5.0 at 4.7 eV, 4.8 at 5.9 eV and 4.5 at 7.7 eV.", "Light of 589 nm lies above the direct gap, so the index there is the real part of a complex one, which we haven't tested and which can change fast with the wavelength. The mean index doesn't rise from 656 nm to 486, where it is 2.64 and 2.51, so it has no Abbe number.", "Sunlight (AM1.5G) offers 30.4 mA/cm² above the band gap of 1.46 eV, of which a film 500 nm thick on a mirror, with no reflection at its front, absorbs 17.0 by direct transitions. With only the radiative loss of a perfect absorber with that gap, a film's efficiency would be 18.0%. With so indirect a gap a real film also absorbs with a phonon's help, as silicon does, and could be far more efficient. That is as uncertain as the absorption near the edge.", "The shift exceeds the gap that it corrects, so the strength of the absorption near the edge is uncertain. Where that absorption is strong, the index is uncertain too, even at long wavelengths. In a magnet one shift for all transitions is crude, and those within an ion's own shell, which colour many such crystals, are missing.", "The remaining notes are on the crystal's structure and ground state.", "The gap depends on the magnetic order: on the k-points of the final runs in r²SCAN+U, an order with opposed spins at +1.9 meV per Mn has a gap about 0.4 eV wider than the given order's."]}, "run_times": {"this_property": ["HSE06 single point with band energies (14 atoms, 48 k-points, bands at 4 k-points, spin-polarised): 36 s on 16 vCPUs (AMD EPYC).", "r²SCAN+U single point with independent-particle optics, 2 runs (14 atoms, 294 k-points, spin-polarised): 56 s (1 k-point for the optics, 33 empty bands) and 7.7 min (51 empty bands) on 16 vCPUs (AMD EPYC).", "Together these used 2.4 vCPU-hours."]}}